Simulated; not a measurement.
{"material": "amorphous Nb₀.₆Si₀.₄O₂.₃ on monolayer MoTe₂", "family": "amorphous insulators on monolayer channels", "design": {"channel": "MoTe2", "host": "Nb", "guest": "Si", "share": 0.4, "nitrogen": 0}, "what": "one periodic stack of amorphous Nb₀.₆Si₀.₄O₂.₃ and monolayer MoTe₂, with two interfaces", "formula": "Mo12Nb26H8O103Si17Te24", "method": "A stack is periodic, with one perfect trigonal prismatic sheet of 12 formula units between the two faces of a film of the insulator. The film was melted and quenched alone by the learned potential PET-MAD, with every mass set to 25 u, and four hydrogens on each face, which extra anions balance (two H₂O in an oxide). Restraints kept it within 21 Å, the anions apart, and each hydrogen on an anion near its face. That potential, with D3's dispersion, laid the sheet on the film and set the stack's height. Then r²SCAN+rVV10 relaxed its atoms for up to about eight steps at Γ, and r²SCAN at one other k-point lined up the sheet and the film's middle by the potentials at their atoms. The insulator's edges are medians over 6 cells of the glass alone, which PET-MAD quenched and r²SCAN relaxed. They are from PBE0 with 1/ε∞ of exact exchange, in one snapshot of PET-MAD's zero-point and 300 K vibrations. The sheet is cut from the 2H crystal, as r²SCAN+rVV10 relaxes that. Its edges are the free sheet's in HSE06, each moved as spin–orbit coupling moves r²SCAN's. The code is our DFT code, but for the crystal, the spin–orbit shifts and the glass's ε∞, which are VASP's. VASP is version 6.6.1, in our patched build r9 for the channel, and our patched build r10 for the permittivity. Stacks and cells of the glass are tested by their structures, with limits of our own, and those that fail are left out of the means. A stack fails if its film flew apart in the melt, if its film is polarised, if it holds a molecule of N₂, or if it partly crystallised. A cell of the glass fails for either of the last two reasons, and also counts as partly crystallised if neighbouring cations' bond-order vectors q₆ overlap by over 0.5 on average. One with a bond between two anions is also run in r²SCAN on 2×2×2 k-points, and fails unless it has a gap of at least 0.5 eV there. Any that fail several tests are counted under only one. The method's own check against measurements was made without these tests. A film counts as polarised if its ions' formal charges, such as −2 for O, add up to a dipole of over 15 e Å, or if its potential varies by over 1 eV with depth. That potential is r²SCAN's at the atoms, less the bulk glass's, averaged over each of six layers 3 Å deep, and without the part that the two surfaces share in the median of this design's films. In 1 of the 6 cells of the glass that count, the relaxation stopped with a force of over 0.1 eV/Å left. The largest is 0.11 eV/Å. In 5 of the 6 cells of the glass that count, the conduction edge passes over a different number of empty levels in the snapshot than at rest, so its shift with the vibrations is partly a change of level. PET-MAD gives forces in two ways, as the gradient of its energy and by a quicker direct prediction, which needn't agree with it. The glass alone was quenched with the gradient. The stacks, and the glasses in the method's own check against measurements, were quenched with the direct forces.", "check_against_measurements": {"summary": "This method failed its check, against 20 barriers for holes by photoemission on MoS₂ and WS₂ of one or more layers. A change of insulator was 1.31 eV off (root mean square), where 0.5 was allowed and predicting no change gives 1.28. The values were 1.0 eV off, and the worst, one each of TiO₂ and ZnO, 2.5 eV. Three changes of channel on silica were 0.95 eV off, against 0.57. Six conduction edges by internal photoemission were from 0.4 eV too low to 1.4 eV too high. These figures are from before hydrogen was tethered to the anions in the melt. The channel's gap, which the barrier for electrons subtracts, is unchecked, as are the density, the permittivity and the bonds.", "properties": {}}, "caveats": ["A stack has a gap if r²SCAN gives it over 0.3 eV at its one k-point. The others are averaged in, and the mean is unsound if they are the majority.", "By our own rule, a cell is partly crystallised if its cations' strongest Bragg peak is over half a perfect crystal's. Glassy ones have 0.15 to 0.4 of it, and some lie between.", "The hybrid's gaps of these glasses can miss those of real films by about 2 eV either way. Silica's is 9.9 eV against a measured 8.9 (Afanas'ev and Stesmans, 2000).", "The quick quench leaves defects in some films, such as molecules of water, or silicon with under four anions."], "caution": "Some of these results are doubtful; see the notes after them.", "this_stack": {"electron_barrier_ev": 0.188, "hole_barrier_ev": 4.266, "r2scan_gap_at_one_k_point_ev": 0.504}, "mean_of_all_stacks": {"electron_barrier_ev": null, "hole_barrier_ev": null, "percent_with_a_gap": 46.667}, "stacks_in_the_mean": "15 of 16", "partly_crystallised": false, "strongest_bragg_peak_of_the_cations": 0.144, "closest_pair_across_without_hydrogen": {"atoms": "Te–O", "angstrom": 3.14}, "hydrogens_on_no_anion": 0, "oxygens_with_two_or_more_hydrogens": 0, "silicons_with_under_four_anions": 0, "quench_ps": 14.1, "structure_from_learned_potential": {"lattice_angstrom": [[12.271, 0.0, 0.0], [-6.135, 10.627, 0.0], [0.0, 0.0, 27.851]], "sites_fractional": [["Mo", 0.1332, 0.6698, 0.062], ["Te", 0.7999, 0.3353, 0.9973], ["Te", 0.8019, 0.3357, 0.1255], ["Mo", 0.2973, 0.0008, 0.0635], ["Te", 0.9664, 0.6691, 0.9972], ["Te", 0.9664, 0.669, 0.1268], ["Mo", 0.1337, 0.1692, 0.0624], ["Te", 0.8005, 0.8367, 0.997], ["Te", 0.7993, 0.836, 0.1258], ["Mo", 0.3, 0.5029, 0.0619], ["Te", 0.9673, 0.1689, 0.9972], ["Te", 0.9661, 0.1694, 0.1262], ["Mo", 0.4669, 0.8374, 0.0617], ["Te", 0.1337, 0.5033, 0.9972], ["Te", 0.1332, 0.5029, 0.1263], ["Mo", 0.4651, 0.3367, 0.0628], ["Te", 0.1341, 0.0025, 0.9978], ["Te", 0.1313, 0.0016, 0.1275], ["Mo", 0.6326, 0.6705, 0.061], ["Te", 0.2999, 0.3356, 0.9977], ["Te", 0.2989, 0.3369, 0.1273], ["Mo", 0.7992, 0.0032, 0.0616], ["Te", 0.4658, 0.6699, 0.9967], ["Te", 0.4668, 0.6703, 0.126], ["Mo", 0.6338, 0.1691, 0.062], ["Te", 0.2996, 0.8373, 0.9978], ["Te", 0.2999, 0.8345, 0.127], ["Mo", 0.8004, 0.5026, 0.0618], ["Te", 0.4624, 0.1675, 0.0001], ["Te", 0.4671, 0.1689, 0.1267], ["Mo", 0.9668, 0.8359, 0.0619], ["Te", 0.6326, 0.5014, 0.9976], ["Te", 0.6336, 0.5057, 0.125], ["Mo", 0.9675, 0.336, 0.0614], ["Te", 0.633, 0.0038, 0.9966], ["Te", 0.633, 0.0026, 0.1267], ["O", 0.2851, 0.7305, 0.4088], ["O", 0.9478, 0.6967, 0.4194], ["Si", 0.3554, 0.2494, 0.6443], ["O", 0.682, 0.7548, 0.7754], ["Si", 0.809, 0.2208, 0.2976], ["O", 0.7867, 0.5468, 0.295], ["O", 0.7653, 0.8208, 0.4384], ["O", 0.5737, 0.5847, 0.6893], ["O", 0.8378, 0.844, 0.8491], ["O", 0.3021, 0.1489, 0.7944], ["O", 0.7337, 0.4418, 0.2113], ["O", 0.9949, 0.1397, 0.59], ["O", 0.1264, 0.3852, 0.6042], ["O", 0.7243, 0.4833, 0.6682], ["Nb", 0.0299, 0.2888, 0.3796], ["Nb", 0.8221, 0.007, 0.5749], ["Nb", 0.8969, 0.626, 0.4739], ["Nb", 0.6205, 0.065, 0.3961], ["O", 0.7456, 0.0165, 0.6338], ["O", 0.912, 0.122, 0.3962], ["Si", 0.1372, 0.2634, 0.5875], ["O", 0.144, 0.586, 0.6414], ["O", 0.441, 0.4832, 0.457], ["O", 0.9458, 0.7492, 0.5276], ["O", 0.7202, 0.5895, 0.4695], ["O", 0.5477, 0.9943, 0.8612], ["O", 0.0168, 0.1641, 0.7314], ["O", 0.7955, 0.3403, 0.2826], ["O", 0.3674, 0.0453, 0.8771], ["Nb", 0.6078, 0.6402, 0.4474], ["Si", 0.4057, 0.3233, 0.2793], ["O", 0.2703, 0.7525, 0.7122], ["O", 0.2628, 0.1325, 0.4526], ["O", 0.5185, 0.3907, 0.7892], ["O", 0.3722, 0.7549, 0.5172], ["Nb", 0.8561, 0.1537, 0.817], ["O", 0.6017, 0.8038, 0.6931], ["O", 0.7662, 0.4836, 0.7999], ["Si", 0.8186, 0.3625, 0.4244], ["Nb", 0.1282, 0.6213, 0.2759], ["O", 0.5148, 0.3652, 0.3212], ["O", 0.7344, 0.431, 0.8883], ["O", 0.4491, 0.9301, 0.2376], ["O", 0.3081, 0.5243, 0.6719], ["O", 0.1861, 0.3923, 0.347], ["O", 0.9706, 0.5443, 0.2382], ["O", 0.5426, 0.1884, 0.815], ["O", 0.3936, 0.6045, 0.3292], ["O", 0.3516, 0.4183, 0.2761], ["O", 0.2034, 0.9389, 0.3841], ["Si", 0.146, 0.1421, 0.4271], ["O", 0.5876, 0.6982, 0.5065], ["O", 0.9698, 0.5645, 0.7194], ["Si", 0.9894, 0.0223, 0.7242], ["O", 0.8302, 0.1895, 0.6981], ["O", 0.2361, 0.2639, 0.627], ["Nb", 0.3005, 0.0025, 0.436], ["Nb", 0.6217, 0.4547, 0.8429], ["Nb", 0.4705, 0.6626, 0.6576], ["O", 0.0703, 0.3861, 0.6956], ["O", 0.397, 0.2708, 0.7009], ["O", 0.1513, 0.1243, 0.3698], ["O", 0.9527, 0.3741, 0.4055], ["O", 0.8374, 0.8699, 0.5742], ["Si", 0.8276, 0.4705, 0.2563], ["Nb", 0.2896, 0.4356, 0.4919], ["Si", 0.5208, 0.1107, 0.8639], ["O", 0.4935, 0.36, 0.8888], ["Si", 0.9672, 0.264, 0.7232], ["O", 0.8059, 0.6545, 0.7362], ["O", 0.68, 0.9829, 0.4318], ["O", 0.948, 0.2614, 0.3177], ["Si", 0.1637, 0.4666, 0.6526], ["O", 0.5133, 0.7132, 0.4107], ["Si", 0.3267, 0.8735, 0.2733], ["Nb", 0.3816, 0.8983, 0.7427], ["O", 0.2158, 0.5276, 0.4685], ["O", 0.4565, 0.8416, 0.7889], ["O", 0.75, 0.4085, 0.3842], ["Nb", 0.6336, 0.5261, 0.6266], ["Si", 0.4988, 0.8515, 0.8451], ["O", 0.5237, 0.9118, 0.356], ["O", 0.2975, 0.097, 0.6348], ["O", 0.3217, 0.9848, 0.3013], ["Nb", 0.6751, 0.4793, 0.3469], ["O", 0.7048, 0.1501, 0.3393], ["O", 0.4842, 0.3368, 0.2294], ["O", 0.8457, 0.4486, 0.4705], ["Nb", 0.1969, 0.0313, 0.322], ["O", 0.9474, 0.3008, 0.7776], ["O", 0.0861, 0.9652, 0.8582], ["O", 0.8425, 0.9348, 0.706], ["O", 0.7201, 0.2175, 0.4334], ["O", 0.6483, 0.5897, 0.3786], ["Nb", 0.2461, 0.0109, 0.8295], ["O", 0.0721, 0.6405, 0.4927], ["Nb", 0.91, 0.7603, 0.5903], ["O", 0.3778, 0.7591, 0.878], ["Nb", 0.8449, 0.9898, 0.447], ["O", 0.3136, 0.7594, 0.3082], ["O", 0.4831, 0.3609, 0.6171], ["O", 0.6448, 0.6174, 0.8531], ["O", 0.5924, 0.1963, 0.9099], ["O", 0.2609, 0.8768, 0.479], ["Nb", 0.2312, 0.6952, 0.4742], ["O", 0.5459, 0.9775, 0.7042], ["O", 0.7872, 0.7272, 0.648], ["Si", 0.9674, 0.9652, 0.8323], ["O", 0.0933, 0.0264, 0.6889], ["O", 0.6073, 0.8147, 0.8541], ["O", 0.1936, 0.2879, 0.5332], ["O", 0.6487, 0.3169, 0.7314], ["O", 0.1721, 0.867, 0.6758], ["Nb", 0.7071, 0.009, 0.7007], ["O", 0.4683, 0.0616, 0.4169], ["O", 0.2019, 0.5152, 0.2672], ["Nb", 0.4973, 0.7404, 0.5515], ["O", 0.3628, 0.5406, 0.5409], ["Si", 0.2809, 0.4798, 0.3047], ["O", 0.1989, 0.7847, 0.2422], ["O", 0.4255, 0.7487, 0.6162], ["O", 0.6321, 0.8994, 0.5567], ["O", 0.0173, 0.0284, 0.4503], ["O", 0.8405, 0.0535, 0.5083], ["O", 0.5469, 0.6347, 0.6037], ["Nb", 0.726, 0.7397, 0.71], ["Nb", 0.4813, 0.2364, 0.7524], ["Nb", 0.792, 0.4944, 0.7334], ["O", 0.7953, 0.1998, 0.8632], ["O", 0.1481, 0.2771, 0.4334], ["O", 0.7401, 0.0337, 0.7729], ["O", 0.0617, 0.9362, 0.2917], ["O", 0.2913, 0.1843, 0.2842], ["O", 0.4103, 0.0645, 0.7316], ["Si", 0.692, 0.7583, 0.8326], ["Nb", 0.4142, 0.742, 0.3678], ["O", 0.0617, 0.9147, 0.6063], ["O", 0.9586, 0.0896, 0.844], ["Nb", 0.0948, 0.6839, 0.6762], ["O", 0.9968, 0.9619, 0.7753], ["O", 0.9835, 0.6786, 0.63], ["O", 0.7735, 0.1308, 0.2502], ["O", 0.2569, 0.8916, 0.7919], ["O", 0.745, 0.5824, 0.5772], ["Si", 0.1604, 0.9797, 0.6501], ["O", 0.0627, 0.599, 0.3318], ["H", 0.6445, 0.4058, 0.2194], ["H", 0.5295, 0.9898, 0.2508], ["H", 0.8051, 0.0732, 0.2501], ["H", 0.4469, 0.2615, 0.21], ["H", 0.4924, 0.2974, 0.9102], ["H", 0.6613, 0.2827, 0.9028], ["H", 0.8096, 0.4426, 0.8727], ["H", 0.376, 0.6853, 0.8905]]}, "structure_after_r2scan": {"lattice_angstrom": [[12.271, 0.0, 0.0], [-6.135, 10.627, 0.0], [0.0, 0.0, 27.851]], "sites_fractional": [["Mo", 0.1334, 0.6893, 0.0559], ["Te", 0.8006, 0.3548, 0.9913], ["Te", 0.8013, 0.3543, 0.1202], ["Mo", 0.2955, 0.0186, 0.0561], ["Te", 0.9655, 0.6881, 0.9914], ["Te", 0.9654, 0.6884, 0.1205], ["Mo", 0.1333, 0.1881, 0.0563], ["Te", 0.8, 0.8562, 0.9904], ["Te", 0.7996, 0.8557, 0.1206], ["Mo", 0.2981, 0.5213, 0.0563], ["Te", 0.9668, 0.1882, 0.9913], ["Te", 0.9658, 0.1882, 0.1204], ["Mo", 0.4652, 0.8571, 0.0557], ["Te", 0.133, 0.5225, 0.9912], ["Te", 0.1327, 0.5228, 0.1208], ["Mo", 0.4652, 0.3584, 0.0563], ["Te", 0.1323, 0.0221, 0.991], ["Te", 0.1313, 0.0207, 0.1211], ["Mo", 0.634, 0.6913, 0.0556], ["Te", 0.2983, 0.3556, 0.9916], ["Te", 0.2988, 0.3557, 0.1214], ["Mo", 0.799, 0.0211, 0.0557], ["Te", 0.4651, 0.6889, 0.992], ["Te", 0.4661, 0.6901, 0.1202], ["Mo", 0.6354, 0.188, 0.056], ["Te", 0.2982, 0.8554, 0.9907], ["Te", 0.2986, 0.8549, 0.121], ["Mo", 0.7991, 0.5208, 0.0561], ["Te", 0.465, 0.1883, 0.9938], ["Te", 0.4655, 0.1877, 0.1192], ["Mo", 0.9656, 0.8559, 0.0557], ["Te", 0.634, 0.5241, 0.9919], ["Te", 0.6329, 0.525, 0.1199], ["Mo", 0.9675, 0.3555, 0.0557], ["Te", 0.6333, 0.0219, 0.991], ["Te", 0.6329, 0.0212, 0.1207], ["O", 0.2886, 0.7251, 0.4123], ["O", 0.9446, 0.6801, 0.4234], ["Si", 0.3465, 0.2457, 0.6454], ["O", 0.682, 0.7651, 0.7767], ["Si", 0.7885, 0.228, 0.2996], ["O", 0.8143, 0.5698, 0.2983], ["O", 0.7725, 0.8133, 0.4406], ["O", 0.5661, 0.5815, 0.6899], ["O", 0.8326, 0.8284, 0.851], ["O", 0.2894, 0.1394, 0.7912], ["O", 0.7526, 0.474, 0.2114], ["O", 0.9892, 0.1369, 0.5911], ["O", 0.1197, 0.3841, 0.6064], ["O", 0.7099, 0.4725, 0.6714], ["Nb", 0.0245, 0.279, 0.3771], ["Nb", 0.8174, 0.0008, 0.5765], ["Nb", 0.8898, 0.6125, 0.4781], ["Nb", 0.619, 0.0608, 0.3978], ["O", 0.7404, 0.0137, 0.6349], ["O", 0.9177, 0.1149, 0.3926], ["Si", 0.13, 0.2622, 0.5885], ["O", 0.1403, 0.5833, 0.6479], ["O", 0.442, 0.4789, 0.4561], ["O", 0.9403, 0.7362, 0.5322], ["O", 0.7175, 0.5818, 0.4732], ["O", 0.5368, 0.9821, 0.87], ["O", 0.0092, 0.1571, 0.7395], ["O", 0.7738, 0.3491, 0.286], ["O", 0.3677, 0.0572, 0.8801], ["Nb", 0.6066, 0.6309, 0.4454], ["Si", 0.4292, 0.3231, 0.2801], ["O", 0.2751, 0.7634, 0.714], ["O", 0.2647, 0.127, 0.4549], ["O", 0.5186, 0.3531, 0.7985], ["O", 0.3665, 0.7417, 0.5199], ["Nb", 0.8584, 0.1504, 0.8197], ["O", 0.5981, 0.8018, 0.6946], ["O", 0.759, 0.4532, 0.8033], ["Si", 0.8312, 0.3574, 0.4284], ["Nb", 0.1416, 0.6068, 0.2742], ["O", 0.5435, 0.365, 0.32], ["O", 0.763, 0.4946, 0.8937], ["O", 0.463, 0.9248, 0.2354], ["O", 0.3058, 0.5195, 0.6726], ["O", 0.1645, 0.3355, 0.3352], ["O", 0.9786, 0.5319, 0.2421], ["O", 0.496, 0.1082, 0.8014], ["O", 0.3486, 0.5613, 0.3467], ["O", 0.3762, 0.4196, 0.2829], ["O", 0.2211, 0.9344, 0.3859], ["Si", 0.1522, 0.138, 0.4256], ["O", 0.5831, 0.6948, 0.5036], ["O", 0.9619, 0.5676, 0.7234], ["Si", 0.9817, 0.0167, 0.7274], ["O", 0.8328, 0.1878, 0.6988], ["O", 0.229, 0.2625, 0.628], ["Nb", 0.3053, 0.9984, 0.44], ["Nb", 0.6225, 0.4466, 0.852], ["Nb", 0.4644, 0.664, 0.6589], ["O", 0.0718, 0.3802, 0.6995], ["O", 0.3904, 0.2716, 0.7018], ["O", 0.1656, 0.1129, 0.3697], ["O", 0.9683, 0.3737, 0.4124], ["O", 0.8337, 0.8641, 0.5796], ["Si", 0.8357, 0.4837, 0.2572], ["Nb", 0.2872, 0.4272, 0.4909], ["Si", 0.5081, 0.0947, 0.8588], ["O", 0.4905, 0.3704, 0.8961], ["Si", 0.9655, 0.2602, 0.7269], ["O", 0.7707, 0.6263, 0.7438], ["O", 0.69, 0.979, 0.4288], ["O", 0.9265, 0.2729, 0.3216], ["Si", 0.16, 0.4629, 0.6556], ["O", 0.5288, 0.7102, 0.4058], ["Si", 0.3463, 0.8639, 0.2729], ["Nb", 0.384, 0.9076, 0.7465], ["O", 0.2163, 0.5213, 0.4696], ["O", 0.46, 0.8459, 0.7915], ["O", 0.7721, 0.4083, 0.3865], ["Nb", 0.6237, 0.517, 0.63], ["Si", 0.4938, 0.8433, 0.8478], ["O", 0.5144, 0.9065, 0.3632], ["O", 0.2878, 0.0932, 0.6364], ["O", 0.3364, 0.9691, 0.3039], ["Nb", 0.7, 0.4793, 0.3473], ["O", 0.6809, 0.1496, 0.3392], ["O", 0.4996, 0.3406, 0.2284], ["O", 0.8447, 0.4373, 0.4758], ["Nb", 0.2179, 0.0265, 0.322], ["O", 0.9415, 0.2991, 0.7804], ["O", 0.0833, 0.9566, 0.8584], ["O", 0.8366, 0.9319, 0.7074], ["O", 0.7334, 0.2109, 0.4348], ["O", 0.6595, 0.5784, 0.3811], ["Nb", 0.2454, 0.0106, 0.8311], ["O", 0.0699, 0.6304, 0.4981], ["Nb", 0.9067, 0.7534, 0.5946], ["O", 0.3653, 0.7359, 0.8725], ["Nb", 0.8468, 0.9809, 0.4469], ["O", 0.3444, 0.7495, 0.3054], ["O", 0.4742, 0.3538, 0.6173], ["O", 0.6292, 0.6034, 0.8463], ["O", 0.6061, 0.2285, 0.8842], ["O", 0.2573, 0.8674, 0.4818], ["Nb", 0.2272, 0.688, 0.4776], ["O", 0.5505, 0.9849, 0.7083], ["O", 0.7924, 0.7236, 0.6547], ["Si", 0.9608, 0.9513, 0.8337], ["O", 0.0856, 0.0309, 0.6897], ["O", 0.6073, 0.8125, 0.857], ["O", 0.1856, 0.2857, 0.5342], ["O", 0.6366, 0.3004, 0.7313], ["O", 0.1513, 0.8615, 0.6819], ["Nb", 0.7078, 0.0086, 0.7027], ["O", 0.4771, 0.064, 0.4258], ["O", 0.2146, 0.5004, 0.2656], ["Nb", 0.4978, 0.7304, 0.5517], ["O", 0.3657, 0.5324, 0.5399], ["Si", 0.2768, 0.4539, 0.3066], ["O", 0.2152, 0.7718, 0.2443], ["O", 0.4192, 0.745, 0.6167], ["O", 0.6292, 0.8916, 0.5579], ["O", 0.0207, 0.0251, 0.4481], ["O", 0.8404, 0.0396, 0.509], ["O", 0.5447, 0.6355, 0.6053], ["Nb", 0.7167, 0.7323, 0.7131], ["Nb", 0.4674, 0.2209, 0.7508], ["Nb", 0.7793, 0.4786, 0.7385], ["O", 0.7956, 0.191, 0.8672], ["O", 0.1562, 0.2738, 0.4317], ["O", 0.7424, 0.0362, 0.7747], ["O", 0.085, 0.9337, 0.2902], ["O", 0.3183, 0.1822, 0.2868], ["O", 0.3855, 0.052, 0.7217], ["Si", 0.6863, 0.7519, 0.834], ["Nb", 0.4084, 0.7294, 0.3698], ["O", 0.0579, 0.9101, 0.6084], ["O", 0.9521, 0.076, 0.8452], ["Nb", 0.09, 0.6827, 0.6814], ["O", 0.9857, 0.9461, 0.776], ["O", 0.9833, 0.6725, 0.6318], ["O", 0.7556, 0.1363, 0.2531], ["O", 0.253, 0.8894, 0.7945], ["O", 0.7382, 0.579, 0.5817], ["Si", 0.1515, 0.9773, 0.6535], ["O", 0.0952, 0.5944, 0.333], ["H", 0.6612, 0.4294, 0.2161], ["H", 0.5452, 0.9897, 0.2456], ["H", 0.8223, 0.1424, 0.2331], ["H", 0.4628, 0.2692, 0.2067], ["H", 0.4796, 0.3063, 0.9193], ["H", 0.6897, 0.2368, 0.8855], ["H", 0.836, 0.489, 0.8851], ["H", 0.3721, 0.6989, 0.902]]}, "definitions": "The barrier for holes is the channel's valence edge less the insulator's, and that for electrons is the insulator's conduction edge less the channel's. By our own rule, the glass's valence edge passes over one filled level for every 20 anions, which in oxides usually puts it 0.2 to 0.7 eV under the highest, and with nitrogen can put it further. Its conduction edge passes over up to as many empty levels that are spread over fewer than ten atoms.", "notes_on_the_results": {"caveats": ["The barriers rest on the dipoles of the film's faces, which the potential and the assumed amount of hydrogen set, and the standard errors leave that out. The potential feels no long-range field, and nothing keeps a film unpolarised. So a stack's barriers are for the film's middle, between faces whose own can differ by up to 1 eV in the stacks that count. An insulator that is grown on a sheet may meet it quite differently, and its screening of the sheet's gap isn't included."], "why_null": "Most of this design's stacks have no gap, so charge can cross their interfaces and pin the line-up. The mean barriers are left null, as are those of each stack with no gap."}, "run_times": ["r²SCAN and HSE06 on the channel in our DFT code, 2 runs (3 to 12 atoms): 17 to 235 s each on 16 vCPUs (AMD EPYC, Intel Xeon).", "melt and quench of the film with PET-MAD, 16 runs (154 atoms): 963 to 2,609 s each on 4 vCPUs (AMD EPYC, Intel Xeon).", "relaxation of the sheet on the film with PET-MAD and D3, 16 runs (190 atoms): 459 to 737 s each on 4 vCPUs (AMD EPYC).", "r²SCAN+rVV10 relaxation of the stack in our DFT code, 16 runs (190 atoms): 121 to 253 s each on 16 vCPUs (AMD EPYC, Intel Xeon).", "melt, quench and vibrations of the glass with PET-MAD, on its energy's gradient, 6 runs (99 atoms): 3,130 to 3,443 s each on 4 vCPUs (AMD EPYC).", "r²SCAN relaxation of the glass in our DFT code, 6 runs (99 atoms): 164 to 548 s each on 16 vCPUs (AMD EPYC, Intel Xeon).", "levels of the glass in our DFT code, once with HSE06 and twice with dielectric-dependent PBE0, 6 runs (99 atoms): 202 to 544 s each on 16 vCPUs (AMD EPYC, Intel Xeon)."]}